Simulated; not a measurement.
{"formula": "TbAlTeO6", "space_group": "P312", "property": "orbital make-up of the electronic states", "method": {"name": "r²SCAN, with Löwdin's projections of the states", "program": "our DFT code", "known_error": "In our tests on 61 crystals, our DFT code and VASP agreed within 0.05 eV on a centre and 1 point on a share nine times in ten, but another choice of orbitals often changes a share by 10 to 60% of itself, and typically moves a centre by 0.1 eV, or by 0.3 for an early metal's d and 0.7 for a metal's p."}, "notes": ["Our DFT code projects the states on free atoms' orbitals, made orthogonal by Löwdin's method, and our own script averages over energy, so counts and shares are approximate.", "A shell's centre is the mean energy of the middle 80% of its filled states, over all its element's atoms, and its marks are the means around their 10% and 90% points. Its count includes its share of the bonds, so a formally empty shell has one too.", "What a shell has below the lowest energy that is counted, as in the 2s bands of N, O and F, is left out, so its count can be short.", "Energies are from the valence-band top, and states are counted down to −12 eV, or −17 for Te 5s. A shell may have gaps between its marks, so its centre is a mean and needn't be a level. Weight in a distant band can pull a mark far out, and the centre too.", "The shares of the highest filled and the lowest empty state are means over any states that are degenerate with them. Those within 0.3 eV can differ, since a flatter band nearby can outweigh that state.", "The rest of the states lies in shells that aren't named, such as most elements' outer s, or in no orbital, as between the atoms. At the lowest empty state it is so large that the named shells are a poor description. Most metals' empty p shells aren't projected on, so their neighbours' counts and shares take in part of that weight.", "The d shell of Tb is wide enough to take in part of the neighbours' states, so its weight in the filled states can be too high.", "These states are calculated without spin–orbit coupling, which would split Te 5p.", "The remaining notes are on the crystal's structure and ground state.", "Tb is calculated as trivalent, with its 4f electrons held in the core, so their moment and levels are left out. Its PAW file is pslibrary's, regenerated with an added f projector that was set by agreement with VASP.", "Tb's filled 4f level can really lie above the anions' bands, and narrow the gap greatly.", "The gap in r²SCAN is usually too narrow, unless a real 4f level lies inside it.", "The ground state's values with spin–orbit coupling are our DFT code's without it, plus the changes that VASP finds in r²SCAN, since our DFT code can't add it with our PAW files that hold 4f electrons in the core."], "structure": {"cell": {"a": 5.021, "c": 4.924}, "sites": [["Tb", "1a", 0, 0, 0], ["Al", "1d", "1/3", "2/3", 0.5], ["Te", "1f", "2/3", "1/3", 0.5], ["O", "6l", 0.0018, 0.3675, 0.7149]], "relaxed_in": "r²SCAN", "starting_structure": "a calculated one from the Alexandria database"}, "values": {"filled_shells": {"Tb 5d": {"electrons_per_atom": 1.1, "centre_eV": -2.68, "lower_mark_eV": -5.3, "upper_mark_eV": -0.8}, "Al 3p": {"electrons_per_atom": 0.6, "centre_eV": -3.38, "lower_mark_eV": -5.3, "upper_mark_eV": -1.7}, "Te 5s": {"electrons_per_atom": 0.7, "centre_eV": -8.82, "lower_mark_eV": -9.1, "upper_mark_eV": -8.3}, "Te 5p": {"electrons_per_atom": 1.3, "centre_eV": -4.96, "lower_mark_eV": -5.4, "upper_mark_eV": -3.5}, "O 2p": {"electrons_per_atom": 5.0, "centre_eV": -2.08, "lower_mark_eV": -5.1, "upper_mark_eV": -0.3}}, "shares_within_0.3_eV_of_the_valence_band_top_percent": {"O 2p": 97, "Tb 5d": 1, "the rest": 2}, "shares_within_0.3_eV_of_the_conduction_band_bottom_percent": {"O 2p": 36, "Te 5s": 28, "Tb 5d": 1, "the rest": 34}, "shares_of_the_highest_filled_state_percent": {"O 2p": 98, "the rest": 1}, "shares_of_the_lowest_empty_state_percent": {"O 2p": 33, "Te 5s": 27, "the rest": 40}}, "ground_state": {"method": "r²SCAN", "program": "our DFT code", "energy_above_hull_meV_per_atom": 0, "magnetic_order_without_4f_moments": "none"}, "run_times": {"this_property": ["Our DFT code, r²SCAN single point with density of states (9 atoms, 180 k-points, 1,859-point k-mesh for the density of states): 6 s on 16 vCPUs (AMD EPYC)."]}}